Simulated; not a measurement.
{"formula": "SrNiIrGe2", "space_group": "I-4m2", "property": "Bader charges", "method": {"name": "r²SCAN, with Bader's analysis of the density", "program": "our DFT code", "known_error": "In our tests on over 100 crystals, our DFT code's and VASP's mean charges of an element differed by 0.01 e in the median, and by about 0.3 e at most, in perchlorates, where our DFT code's match a calculation with all the electrons."}, "notes": ["A Bader charge is not an oxidation state: in a salt it's usually smaller, and in an alloy it also counts how the atoms share the space.", "Our own script averages the atoms' charges, and gives any maximum of the density on a bond between two like atoms of a non-metal or metalloid to those atoms.", "Electrons between the atoms, as in an electride, count as an atom's unless the density has a maximum there.", "The values leave out spin–orbit coupling."], "caution": "The crystal's structure or ground state is in some doubt; see the notes after the results.", "values": {"mean_charges_e": {"Sr": 1.4, "Ni": -0.08, "Ir": -1.01, "Ge": -0.15}, "mean_basin_volumes_Å3": {"Sr": 17.7, "Ni": 14.2, "Ir": 22.8, "Ge": 19.1}}, "structure": {"cell": {"a": 4.128, "c": 10.893}, "sites": [["Sr", "2a", 0, 0, 0], ["Ni", "2c", 0, 0.5, 0.25], ["Ir", "2d", 0, 0.5, 0.75], ["Ge", "4e", 0, 0, 0.3667]], "relaxed_in": "r²SCAN", "starting_structure": "a calculated one from the Open Quantum Materials Database"}, "ground_state": {"method": "r²SCAN", "program": "our DFT code", "energy_above_hull_meV_per_atom": 34, "magnetic_order": "antiferromagnetic", "kind_of_order_is_decided_in_this_method": false}, "notes_on_the_results": {"notes": ["The remaining notes are on the crystal's structure and ground state.", "The magnetic order is undecided, since the lowest states are too close to rank with confidence. DFT often gives a metal weak moments that the real one lacks, so this one's may not be real."]}, "run_times": {"this_property": ["Our DFT code, r²SCAN single point with Bader charges (10 atoms, 486 k-points, spin-polarised): 26 s on 16 vCPUs (AMD EPYC)."]}}